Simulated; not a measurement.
{"formula": "La2PtGa10", "space_group": "I4/mmm", "property": "optical response and colour of a metal", "method": {"name": "r²SCAN", "program": "dft", "known_error": "In our tests on 21 metals, its reflectance near 633 nm missed the measured one by 4 percentage points in the median, but by 19 to 28 in copper, TiN and AuAl₂, and in an earlier test by 38 in VN."}, "notes": ["The spectrum is that of independent particles, without local fields or spin–orbit coupling. The free electrons' damping isn't calculated, but taken as 0.1 eV. The transitions between bands are smeared by 0.1 eV, and their lifetimes, which would smooth peaks and dips, are left out.", "A reflectance is a flat surface's at normal incidence, and the colour is that of its mirror reflection in daylight. They and ε are means over polarisations. The film is free-standing and has that mean ε, and the sunlight is AM1.5G. The sphere is far smaller than the wavelength, and a value for a range is a mean over photon energy.", "r²SCAN misplaces the f levels of La, so the transitions from or to them are unreliable.", "The lowest plasmon is taken as the first energy at which ε₁ rises through zero with an ε₂ under 2, or under 5 if that zero is sharp. The strongest peak of energy loss can lie far higher. Over 8 eV ε₁ often grazes zero, so the plasmon can be many eV wide, and another zero could have counted. Its energy hasn't been tested against measurement."], "structure": {"cell": {"a": 4.411, "c": 26.149}, "sites": [["La", "4e", 0, 0, 0.1443], ["Pt", "2a", 0, 0, 0], ["Ga", "4d", 0, 0.5, 0.25], ["Ga", "4e", 0, 0, 0.3023], ["Ga", "4e", 0, 0, 0.3955], ["Ga", "8g", 0, 0.5, 0.0512]], "relaxed_in": "r²SCAN", "starting_structure": "a guess, made by putting other elements into another crystal's structure, and relaxing or resizing it with learned potentials"}, "values": {"unscreened_plasma_energy_of_free_electrons_eV": 3.46, "least_unscreened_plasma_energy_over_polarisations_eV": 2.39, "polarisation_of_plasmon_and_onset": "across c", "lowest_plasmon_eV": 13.83, "interband_onset_eV": null, "reflectance_percent": {"450 nm": 60, "550 nm": 60, "633 nm": 62, "650 nm": 63}, "permittivity_at_633_nm": {"ε1": -3.4, "ε2": 30}, "interband_ε2": {"0.5 eV": 96, "0.75 eV": 55, "1 eV": 36, "1.25 eV": 31, "1.5 eV": 31, "2 eV": 29, "3 eV": 19, "5 eV": 7.7}, "plasmonic_quality_−ε1/ε2_at_633_nm": 0.11, "colour_CIELAB": {"L*": 82, "a*": 1, "b*": 1, "C*": 1}, "sunlight_absorbed_by_an_opaque_piece_percent": 37, "daylight_through_a_10_nm_film_percent": 16, "width_of_hyperbolic_range_eV": 0.0, "absorption_of_a_small_sphere_in_water_um2_per_um3": {"400 to 700 nm": 11, "700 to 1350 nm": 3.8}, "mean_interband_ε2_from_800_to_2500_nm": 45}, "ground_state": {"method": "r²SCAN", "program": "dft", "energy_above_hull_meV_per_atom": 0, "magnetic_order": "none"}, "notes_on_the_results": {"notes": ["The free electrons' plasma energy is 3.46 eV (3.9 across c and 2.4 along c). The plasmon is given for light polarised across c, where the crystal conducts best. With the transitions between bands, the lowest plasmon lies at 13.83 eV, where that polarisation's ε₁ rises through zero and ε₂, with the free electrons' part, is 0.34.", "For light polarised across c, the ε₂ of the transitions between bands is already over 1 at 0.3 eV, the lowest energy that is looked at, so no onset is given. A clear window, in which it stays under 1 just above the plasmon, is looked for only where the plasmon lies under 5 eV.", "At 633 nm, by axis, ε is −6.0 + 27i across c and 1.7 + 36i along c.", "The absorption of a small sphere of it in water has no strong, clear peak between 0.5 and 5 eV, but rises to 66 μm² per μm³ by 5 eV. The sphere's plasmon needs ε₁ near −3.5 and a small ε₂.", "From 0.66 eV to 2.05 eV, ε₁ is negative for one polarisation and positive for another. But to count as hyperbolic it has to be larger in size than ε₂ in both, and no such range is 0.05 eV wide. Within that stretch it comes nearest at 1.03 eV, where ε is −20 + 39i across c and 14 + 28i along c."]}, "run_times": {"this_property": ["r²SCAN single point with independent-particle optics (13 atoms, 256 k-points, 128-point k-mesh for the optics, 189 bands, k·p interpolation between the k-points): 2.1 min on 4 vCPUs (AMD EPYC)."]}}